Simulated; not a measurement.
{"formula": "Al2GeTe", "space_group": "I-42d", "property": "surface energy and band edges", "of": {"face": "(1 1 0)", "termination": "Al, with GeTe at 0.18 Å beneath it as cut"}, "method": {"name": "r²SCAN+rVV10 on a slab, with HSE06 for the band edges that are marked so", "program": "dft", "known_error": "In our tests on ten faces, ionisation energies were on average 0.4 eV off in HSE06 and 0.8 in r²SCAN, and up to 1.1 and 1.7 too low (MgO), and seven faces' affinities 0.3 and 0.4 eV off on average, and up to 0.9 and 1.2; the surface energy is untested."}, "notes": ["The band edges are the crystal's own, and leave out the face's states in the gap.", "The cut breaks 4.0 Al–Ge (2.44 Å) and 4.0 Al–Te (2.74 Å) bonds per nm², for the two new faces together.", "The slab is bare and stoichiometric. A learned potential (PET-OMat) chose its cut and starting positions, from which r²SCAN+rVV10 relaxed it, with its middle held. A reconstruction may have been missed.", "The remaining notes are on the crystal's structure and ground state.", "The gap in r²SCAN+rVV10 is typically 20 to 30% too narrow, by our tests.", "With spin–orbit coupling a gap in r²SCAN+rVV10 is usually too narrow, so it needn't be nearer the real one than the gap without."], "values": {"surface_energy_J_per_m2": 0.79, "ionisation_energy_eV": 5.07, "electron_affinity_eV": 3.77, "ionisation_energy_hse06_eV": 5.21, "electron_affinity_hse06_eV": 3.6, "gap_at_face_eV": 0.86, "empty_surface_states_below_conduction_bottom_eV": 0.44, "tensile_surface_stress_averaged_over_directions_N_per_m": 0.7, "outer_atoms_move_out_from_slab_middle_A": {"Al": -0.62}}, "structure": {"cell": {"a": 5.963, "c": 11.924}, "sites": [["Al", "8d", 0.207, 0.25, 0.125], ["Ge", "4a", 0, 0, 0], ["Te", "4b", 0, 0, 0.5]], "relaxed_in": "r²SCAN+rVV10", "starting_structure": "a calculated one from the Alexandria database", "slab": {"atoms": 40, "thickness_A": 21.1, "surface_cell": {"a": 7.3, "b": 7.3, "gamma": 109.5}}}, "ground_state": {"method": "r²SCAN+rVV10", "program": "dft", "energy_above_hull_meV_per_atom": 0, "magnetic_order": "none"}, "notes_on_the_results": {"notes": ["The values leave out spin–orbit coupling, which takes the crystal's gap from 1.30 to 1.15 eV, and can move both band edges."]}, "run_times": {"this_property": ["The learned potential PET-OMat, first guess at the structure, which DFT may not use (8 atoms): 7 s on 4 vCPUs (Intel Xeon).", "The learned potential PET-OMat, screening and relaxations of candidate slabs, 3 runs (at most 128 atoms): from 76 s (1 face) to 4.9 min (13 faces) on 16 vCPUs (AMD EPYC), summing to 8.0 min.", "r²SCAN+rVV10 relaxation in a fixed cell, 2 runs (cell with vacuum): 23 s (24 atoms, 9 k-points, 4 steps) and 51 s (48 atoms, 6 k-points, 7 steps) on 16 vCPUs (Intel Xeon).", "r²SCAN+rVV10 relaxation in a fixed cell, 2 runs (9 k-points, cell with vacuum, 6 steps): 43 s (24 atoms) and 2.5 min (40 atoms) on 4 vCPUs (Intel Xeon).", "r²SCAN+rVV10 single point, 9 runs: from 6 s (8 atoms, 54 k-points) to 2.0 min (48 atoms, 15 k-points, cell with vacuum) on 4 vCPUs, summing to 6.2 min.", "r²SCAN+rVV10 single point, 2 runs (32 atoms, cell with vacuum): 15 s (12 k-points) and 2.4 min (80 k-points) on 16 vCPUs.", "r²SCAN+rVV10 single point with band energies, 3 runs (cell with vacuum): from 38 s (40 atoms, 9 k-points, bands at 20 k-points) to 95 s (64 atoms, 15 k-points, bands at 18 k-points) on 16 vCPUs (AMD EPYC), summing to 3.1 min.", "r²SCAN+rVV10 single point with band energies (8 atoms, 75 k-points, bands at 1 k-point): 8 s on 4 vCPUs (AMD EPYC).", "HSE06 single point with band energies (8 atoms, 75 k-points, bands at 3 k-points): 17 s on 16 vCPUs (AMD EPYC).", "r²SCAN+rVV10 single point, 3 runs: from 17 s (16 atoms, 30 k-points) to 24 s (24 atoms, 9 k-points, cell with vacuum) on 4 vCPUs (AMD EPYC), summing to 60 s.", "r²SCAN+rVV10 single point, 9 runs: from 22 s (48 atoms, 6 k-points, cell with vacuum) to 2.9 min (64 atoms, 40 k-points, cell with vacuum) on 16 vCPUs (AMD EPYC), summing to 11 min.", "HSE06 single point, 4 runs (cell with vacuum): from 26 s (24 atoms, 4 k-points) to 3.3 min (48 atoms, 6 k-points) on 16 vCPUs (AMD EPYC), summing to 7.0 min.", "r²SCAN+rVV10 relaxation in a fixed cell, 5 runs (cell with vacuum): from 38 s (32 atoms, 16 k-points, 4 steps) to 3.2 min (64 atoms, 20 k-points, 9 steps) on 16 vCPUs (AMD EPYC), summing to 8.8 min.", "r²SCAN+rVV10 single point with band energies (8 atoms, 32 k-points, bands at 1 k-point): 7 s on 4 vCPUs (Intel Xeon 6975P-C).", "Together these used 12 vCPU-hours.", "These runs were for 5 cuts of its faces together."]}}